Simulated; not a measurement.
{"formula": "Rb2BeO2", "space_group": "P2_1/c", "property": "effective masses", "method": {"name": "r²SCAN without spin–orbit coupling or phonons, as the bare bands' conductivity masses, averaged over each edge's carriers at 300 K", "program": "The DFT code and BoltzTraP2 26.3.1", "known_error": "We have no test on bands as narrow as its holes', whose masses depend strongly on the functional, and whose real carriers often hop as small polarons, while in our tests the electrons' masses of 12 semiconductors were 8% off HSE06's."}, "notes": ["A carrier's mass is the harmonic mean over directions.", "The distance to the next band is the least at one k-point, among the states within 0.1 eV of the edge.", "Values are capped at 50 mₑ. A heavier mass is only rough, and the interpolation's noise can make it far too light.", "Coordinates of k are in the reciprocal axes of the conventional cell.", "The remaining notes are on the crystal's structure and ground state.", "The gap in r²SCAN is typically 20 to 30% too narrow, by our tests."], "values": {"electron_mass_mₑ": 0.43, "electron_masses_by_direction_mₑ": {"at 16° from the normal to the ab plane": 0.4, "along b": 0.43, "at 16° from a": 0.45}, "electron_density_of_states_mass_mₑ": 0.42, "effective_density_of_conduction_states_at_300_K_per_cm3": 6.9e+18, "conduction_bottom_at": "Γ", "distance_to_the_next_conduction_band_eV": 1.75, "hole_mass_mₑ": 8.4, "hole_masses_by_direction_mₑ": {"along a": 3.7, "along b": 13, "normal to the ab plane": "over 50"}, "hole_density_of_states_mass_mₑ": 12, "effective_density_of_valence_states_at_300_K_per_cm3": 1e+21, "valence_top_at": "zone-boundary point k = (0.5, 0, −1)", "distance_to_the_next_valence_band_eV": 0.0}, "structure": {"cell": {"a": 7.467, "b": 5.892, "c": 11.185, "beta": 132.25}, "sites": [["Rb", "4e", 0.0381, 0.1473, 0.3862], ["Rb", "4e", 0.3513, 0.0633, 0.2504], ["Be", "4e", 0.3578, 0.5787, 0.4783], ["O", "4e", 0.1474, 0.6853, 0.4463], ["O", "4e", 0.4732, 0.6253, 0.4024]], "relaxed_in": "r²SCAN", "starting_structure": "a calculated one from the Open Quantum Materials Database"}, "ground_state": {"method": "r²SCAN", "program": "dft", "energy_above_hull_meV_per_atom": 0, "magnetic_order": "none"}, "notes_on_the_results": {"notes": ["Holes, whose edge lies at the zone-boundary point k = (0.5, 0, −1): 3.68 mₑ along a, 12.9 along b and 100 normal to the ab plane, with a harmonic mean of 8.36. Their density-of-states mass, with all bands and valleys, is 11.7 mₑ. At the edge's own wavevector, the next band lies 0.04 eV lower. Among the states within 0.1 eV of the edge, that vertical distance falls to zero."]}, "run_times": {"this_property": ["r²SCAN single point with band energies, 6 runs (20 atoms, 24 k-points): from 6 s (bands at 48 k-points) to 29 s (bands at 296 k-points) on 16 vCPUs, summing to 95 s.", "BoltzTraP2, band interpolation and Boltzmann transport (20 atoms, 6 bands, 486 irreducible k-points): 21 s on 4 vCPUs (AMD EPYC).", "Together these used 27 vCPU-minutes."]}}